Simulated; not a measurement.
{"formula": "CrCoNi6", "space_group": "Amm2", "property": "plasma frequency and Fermi velocity", "method": {"name": "r²SCAN", "program": "The DFT code and BoltzTraP2 26.3.1", "known_error": "In our tests on 28 metals, its plasma frequencies missed the measured ones by 13% in the median and were mostly too high, most of all in the magnets Fe and FeSn, at 1.7 and 2.6 times the measured."}, "notes": ["BoltzTraP2 interpolated the bands from 931 irreducible k-points. The sums over the Fermi surface are at 300 K, without spin–orbit coupling. The plasma frequency is Drude's, unscreened. All electrons are taken to have one mean free path λ, which isn't calculated. Correlations that make electrons heavier are left out.", "These are the figures of the magnetic order that is given, and can change much with that order.", "The remaining notes are on the crystal's structure and ground state.", "r²SCAN puts the magnetic metals Cr, Fe and Co too low in energy beside many of their compounds, so one that has been made can seem unstable, most of all where that element is among its competing phases.", "r²SCAN can give a metal moments that are too large, or that the real one lacks, and can choose the wrong order."], "structure": {"cell": {"a": 3.508, "b": 7.069, "c": 6.961}, "sites": [["Cr", "2a", 0, 0, 0], ["Co", "2b", 0.5, 0, 0.2535], ["Ni", "2a", 0, 0, 0.499], ["Ni", "2b", 0.5, 0, 0.7486], ["Ni", "4d", 0, 0.2492, 0.2499], ["Ni", "4e", 0.5, 0.252, 1.0001]], "relaxed_in": "r²SCAN", "starting_structure": "a calculated one from the Alexandria database"}, "values": {"plasma_frequency_eV": 4.06, "rms_fermi_velocity_1e5_m_per_s": 2.64, "resistivity_times_mean_free_path_1e-16_ohm_m2": 9.66, "lowest_plasma_frequency_eV": 3.79, "highest_plasma_frequency_eV": 4.3, "resistivity_times_mean_free_path_along_best_axis_1e-16_ohm_m2": 8.58, "resistivity_times_mean_free_path_along_worst_axis_1e-16_ohm_m2": 11.3, "spin_polarisation_of_current_percent": 3}, "ground_state": {"method": "r²SCAN", "program": "dft", "energy_above_hull_meV_per_atom": 52, "magnetic_order": "ferrimagnetic"}, "notes_on_the_results": {"notes": ["The plasma frequency is 4.30 eV along c, 4.08 along b and 3.79 along a, with a root mean square of 4.06.", "The resistivity times λ is 8.58 × 10⁻¹⁶ Ω m² along c, 9.48 along b and 11.3 along a, with a harmonic mean of 9.66.", "The mean plasma frequency is 2.92 eV for the majority spin and 2.82 eV for the minority spin, which add in squares. In these sums the two spins have 0.13 and 0.84 states per eV and atom, with root-mean-square velocities of 5.18 and 1.97 × 10⁵ m/s. With one relaxation time, the current's spin polarisation is 3%, in favour of the majority spin."]}, "run_times": {"this_property": ["r²SCAN single point with band energies, 6 runs (8 atoms, 1,008 k-points, spin-polarised): from 33 s (bands at 155 k-points) to 50 s (bands at 465 k-points) on 16 vCPUs (AMD EPYC), summing to 4.1 min.", "BoltzTraP2, band interpolation and Boltzmann transport, 3 runs (8 atoms, 19 bands): from 10 s (155 irreducible k-points) to 22 s (931 irreducible k-points) on 4 vCPUs (AMD EPYC), summing to 46 s.", "Together these used 68 vCPU-minutes."]}}